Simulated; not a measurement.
{"series": "on several surfaces: SnMe(NMe₂)₃ binds at X–H and loses NMe₂ as HNMe₂", "what_changes": "the surface", "about": "These values are gathered from the members' own records, and the series may have further members that aren't given here. A pair of members is compared in the methods that have both. The methods disagree on it if two put it in opposite orders, each by more than any stated margin, and it's otherwise too close to tell if one is within that margin. Signs are counted likewise. A percentage is null where the mean size is within the margin. Agreement between methods doesn't show that they're right.", "quantities": [{"quantity": "the barrier from the lowest earlier minimum on the surface to the saddle, in eV", "methods_and_checks": ["Plane-wave PAW DFT on slabs in the DFT code, with no zero-point terms. A learned potential proposed the structures, r²SCAN+rVV10 converged them, and any other method is a single point on those. This sort of step missed our check against measurements. Against 4 measured apparent activation energies, of silanes with silica's OH and of water with Al–CH₃, with zero-point terms added, r²SCAN+rVV10 was off by 0.27 eV on average (31% of their mean size), and too low in 2. On the same structures the error was 0.26 eV (30%) in HSE06-D3(BJ), 0.28 eV (33%) in rev-vdW-DF2, 0.48 eV (56%) in RPBE. Of 5 differences over 0.3 eV between those cases, r²SCAN+rVV10 had the right sign in 3, and was off by 0.45 eV (55%) on average. One reference was measured in supercritical CO₂, and one is our slope through two measured rates. No barrier of a metal precursor, or on a nitride, was checked. As a rough test of energies, one molecule's ligand exchanges in r²SCAN+rVV10 released this share of a whole cycle's measured heat, which includes the film's condensation: 72% for Al₂O₃. RPBE has no dispersion term, so can put a state that dispersion binds, as it does a large adsorbed molecule, far too high. The methods' agreement is therefore also counted without it."], "members": [{"member": "hydroxylated bixbyite In₂O₃(111), with 3.4 bridging OH per nm²", "note": "Its own record lists a doubt. Its largest rise ends at a product far above its lowest. Its saddle is very loose, or another motion's.", "r²SCAN+rVV10": 0.12, "HSE06-D3(BJ)": 0.12, "rev-vdW-DF2": 0.13, "RPBE": 0.19}, {"member": "hydroxylated rutile SnO₂(110), with 4.7 terminal OH and 4.7 bridging OH per nm²", "note": "A path with no barrier was found."}, {"member": "hydroxylated wurtzite ZnO(0001), with 5.6 bridging OH per nm²", "r²SCAN+rVV10": 0.28, "HSE06-D3(BJ)": 0.32, "rev-vdW-DF2": 0.28, "RPBE": 0.42}, {"member": "hydroxylated β-Ga₂O₃(010), with 5.8 terminal OH and 5.8 bridging OH per nm²", "note": "Its own record lists a doubt. Its largest rise ends at a product far above its lowest. DFT also found a path with no barrier, whose end or products lie higher.", "r²SCAN+rVV10": 0.13, "HSE06-D3(BJ)": 0.4, "rev-vdW-DF2": 0.44, "RPBE": 1.36}], "agreement": {"margin": 0.03, "all methods but RPBE": {"on_each_member's_sign": {"agree": 3, "disagree": 0}, "on_each_pair's_order": {"agree": 1, "disagree": 1, "too_close_to_tell": 1}}, "all methods": {"on_each_member's_sign": {"agree": 3, "disagree": 0}, "on_each_pair's_order": {"agree": 1, "disagree": 1, "too_close_to_tell": 1}}, "HSE06-D3(BJ) against r²SCAN+rVV10": {"on_each_member's_sign": {"agree": 3, "disagree": 0}, "on_each_pair's_order": {"agree": 1, "disagree": 1, "too_close_to_tell": 1}, "mean_difference": 0.103, "mean_absolute_difference_as_percent_of_the_mean_size": 58.5, "mean_absolute_difference_in_changes_between_members_as_percent_of_their_mean_size": 168.8}, "rev-vdW-DF2 against r²SCAN+rVV10": {"on_each_member's_sign": {"agree": 3, "disagree": 0}, "on_each_pair's_order": {"agree": 1, "disagree": 1, "too_close_to_tell": 1}, "mean_difference": 0.107, "mean_absolute_difference_as_percent_of_the_mean_size": 60.4, "mean_absolute_difference_in_changes_between_members_as_percent_of_their_mean_size": 193.7}, "RPBE against r²SCAN+rVV10": {"on_each_member's_sign": {"agree": 3, "disagree": 0}, "on_each_pair's_order": {"agree": 1, "disagree": 1, "too_close_to_tell": 1}, "mean_difference": 0.48, "mean_absolute_difference_as_percent_of_the_mean_size": 271.7, "mean_absolute_difference_in_changes_between_members_as_percent_of_their_mean_size": 725.0}}}, {"quantity": "the largest rise on the whole way from the reactants to the products, any desorption included, in eV", "methods_and_checks": ["Plane-wave PAW DFT on slabs in the DFT code, with no zero-point terms. A learned potential proposed the structures, r²SCAN+rVV10 converged them, and any other method is a single point on those. This sort of step missed our check against measurements. Against 4 measured apparent activation energies, of silanes with silica's OH and of water with Al–CH₃, with zero-point terms added, r²SCAN+rVV10 was off by 0.27 eV on average (31% of their mean size), and too low in 2. On the same structures the error was 0.26 eV (30%) in HSE06-D3(BJ), 0.28 eV (33%) in rev-vdW-DF2, 0.48 eV (56%) in RPBE. Of 5 differences over 0.3 eV between those cases, r²SCAN+rVV10 had the right sign in 3, and was off by 0.45 eV (55%) on average. One reference was measured in supercritical CO₂, and one is our slope through two measured rates. No barrier of a metal precursor, or on a nitride, was checked. As a rough test of energies, one molecule's ligand exchanges in r²SCAN+rVV10 released this share of a whole cycle's measured heat, which includes the film's condensation: 72% for Al₂O₃. RPBE has no dispersion term, so can put a state that dispersion binds, as it does a large adsorbed molecule, far too high. The methods' agreement is therefore also counted without it."], "members": [{"member": "hydroxylated bixbyite In₂O₃(111), with 3.4 bridging OH per nm²", "note": "Its own record lists a doubt. Its largest rise ends at a product far above its lowest.", "r²SCAN+rVV10": 0.96, "HSE06-D3(BJ)": 0.83, "rev-vdW-DF2": 0.78, "RPBE": 1.35}, {"member": "hydroxylated rutile SnO₂(110), with 4.7 terminal OH and 4.7 bridging OH per nm²", "note": "A path with no barrier was found. The rise from the adsorbed complex is unknown."}, {"member": "hydroxylated wurtzite ZnO(0001), with 5.6 bridging OH per nm²", "r²SCAN+rVV10": 0.53, "HSE06-D3(BJ)": 0.41, "rev-vdW-DF2": 0.41, "RPBE": 0.83}, {"member": "hydroxylated β-Ga₂O₃(010), with 5.8 terminal OH and 5.8 bridging OH per nm²", "note": "Its own record lists a doubt. Its largest rise ends at a product far above its lowest. DFT also found a path with no barrier, whose end or products lie higher.", "r²SCAN+rVV10": 1.12, "HSE06-D3(BJ)": 0.97, "rev-vdW-DF2": 0.89, "RPBE": 1.57}], "agreement": {"margin": 0.03, "all methods but RPBE": {"on_each_member's_sign": {"agree": 3, "disagree": 0}, "on_each_pair's_order": {"agree": 3, "disagree": 0}}, "all methods": {"on_each_member's_sign": {"agree": 3, "disagree": 0}, "on_each_pair's_order": {"agree": 3, "disagree": 0}}, "HSE06-D3(BJ) against r²SCAN+rVV10": {"on_each_member's_sign": {"agree": 3, "disagree": 0}, "on_each_pair's_order": {"agree": 3, "disagree": 0}, "mean_difference": -0.133, "mean_absolute_difference_as_percent_of_the_mean_size": 15.3, "mean_absolute_difference_in_changes_between_members_as_percent_of_their_mean_size": 5.1}, "rev-vdW-DF2 against r²SCAN+rVV10": {"on_each_member's_sign": {"agree": 3, "disagree": 0}, "on_each_pair's_order": {"agree": 3, "disagree": 0}, "mean_difference": -0.177, "mean_absolute_difference_as_percent_of_the_mean_size": 20.3, "mean_absolute_difference_in_changes_between_members_as_percent_of_their_mean_size": 18.6}, "RPBE against r²SCAN+rVV10": {"on_each_member's_sign": {"agree": 3, "disagree": 0}, "on_each_pair's_order": {"agree": 3, "disagree": 0}, "mean_difference": 0.38, "mean_absolute_difference_as_percent_of_the_mean_size": 43.7, "mean_absolute_difference_in_changes_between_members_as_percent_of_their_mean_size": 25.4}}}, {"quantity": "the saddle's energy from the gas, in eV", "methods_and_checks": ["Plane-wave PAW DFT on slabs in the DFT code, with no zero-point terms. A learned potential proposed the structures, r²SCAN+rVV10 converged them, and any other method is a single point on those. This sort of step missed our check against measurements. Against 4 measured apparent activation energies, of silanes with silica's OH and of water with Al–CH₃, with zero-point terms added, r²SCAN+rVV10 was off by 0.27 eV on average (31% of their mean size), and too low in 2. On the same structures the error was 0.26 eV (30%) in HSE06-D3(BJ), 0.28 eV (33%) in rev-vdW-DF2, 0.48 eV (56%) in RPBE. Of 5 differences over 0.3 eV between those cases, r²SCAN+rVV10 had the right sign in 3, and was off by 0.45 eV (55%) on average. One reference was measured in supercritical CO₂, and one is our slope through two measured rates. No barrier of a metal precursor, or on a nitride, was checked. As a rough test of energies, one molecule's ligand exchanges in r²SCAN+rVV10 released this share of a whole cycle's measured heat, which includes the film's condensation: 72% for Al₂O₃. RPBE has no dispersion term, so can put a state that dispersion binds, as it does a large adsorbed molecule, far too high. The methods' agreement is therefore also counted without it."], "members": [{"member": "hydroxylated bixbyite In₂O₃(111), with 3.4 bridging OH per nm²", "note": "Its own record lists a doubt. Its largest rise ends at a product far above its lowest. Its saddle is very loose, or another motion's.", "r²SCAN+rVV10": -1.66, "HSE06-D3(BJ)": -1.53, "rev-vdW-DF2": -1.2, "RPBE": 1.35}, {"member": "hydroxylated rutile SnO₂(110), with 4.7 terminal OH and 4.7 bridging OH per nm²", "note": "A path with no barrier was found."}, {"member": "hydroxylated wurtzite ZnO(0001), with 5.6 bridging OH per nm²", "r²SCAN+rVV10": -1.8, "HSE06-D3(BJ)": -1.67, "rev-vdW-DF2": -1.34, "RPBE": 0.83}, {"member": "hydroxylated β-Ga₂O₃(010), with 5.8 terminal OH and 5.8 bridging OH per nm²", "note": "Its own record lists a doubt. Its largest rise ends at a product far above its lowest. DFT also found a path with no barrier, whose end or products lie higher.", "r²SCAN+rVV10": -1.11, "HSE06-D3(BJ)": -0.85, "rev-vdW-DF2": -0.68, "RPBE": 1.57}], "agreement": {"margin": 0.03, "all methods but RPBE": {"on_each_member's_sign": {"agree": 3, "disagree": 0}, "on_each_pair's_order": {"agree": 3, "disagree": 0}}, "all methods": {"on_each_member's_sign": {"agree": 0, "disagree": 3}, "on_each_pair's_order": {"agree": 3, "disagree": 0}}, "HSE06-D3(BJ) against r²SCAN+rVV10": {"on_each_member's_sign": {"agree": 3, "disagree": 0}, "on_each_pair's_order": {"agree": 3, "disagree": 0}, "mean_difference": 0.173, "mean_absolute_difference_as_percent_of_the_mean_size": 11.4, "mean_absolute_difference_in_changes_between_members_as_percent_of_their_mean_size": 18.8}, "rev-vdW-DF2 against r²SCAN+rVV10": {"on_each_member's_sign": {"agree": 3, "disagree": 0}, "on_each_pair's_order": {"agree": 3, "disagree": 0}, "mean_difference": 0.45, "mean_absolute_difference_as_percent_of_the_mean_size": 29.5, "mean_absolute_difference_in_changes_between_members_as_percent_of_their_mean_size": 4.3}, "RPBE against r²SCAN+rVV10": {"on_each_member's_sign": {"agree": 0, "disagree": 3}, "on_each_pair's_order": {"agree": 3, "disagree": 0}, "mean_difference": 2.77, "mean_absolute_difference_as_percent_of_the_mean_size": 182.1, "mean_absolute_difference_in_changes_between_members_as_percent_of_their_mean_size": 55.1}}}, {"quantity": "the adsorption energy, in eV", "methods_and_checks": ["Plane-wave PAW DFT on slabs in the DFT code, with no zero-point terms. A learned potential proposed the structures, r²SCAN+rVV10 converged them, and any other method is a single point on those. This sort of step missed our check against measurements. Against 4 measured apparent activation energies, of silanes with silica's OH and of water with Al–CH₃, with zero-point terms added, r²SCAN+rVV10 was off by 0.27 eV on average (31% of their mean size), and too low in 2. On the same structures the error was 0.26 eV (30%) in HSE06-D3(BJ), 0.28 eV (33%) in rev-vdW-DF2, 0.48 eV (56%) in RPBE. Of 5 differences over 0.3 eV between those cases, r²SCAN+rVV10 had the right sign in 3, and was off by 0.45 eV (55%) on average. One reference was measured in supercritical CO₂, and one is our slope through two measured rates. No barrier of a metal precursor, or on a nitride, was checked. As a rough test of energies, one molecule's ligand exchanges in r²SCAN+rVV10 released this share of a whole cycle's measured heat, which includes the film's condensation: 72% for Al₂O₃. RPBE has no dispersion term, so can put a state that dispersion binds, as it does a large adsorbed molecule, far too high. The methods' agreement is therefore also counted without it."], "members": [{"member": "hydroxylated bixbyite In₂O₃(111), with 3.4 bridging OH per nm²", "note": "Its own record lists a doubt. Its largest rise ends at a product far above its lowest.", "r²SCAN+rVV10": -1.75, "HSE06-D3(BJ)": -1.65, "rev-vdW-DF2": -1.23, "RPBE": 1.3}, {"member": "hydroxylated rutile SnO₂(110), with 4.7 terminal OH and 4.7 bridging OH per nm²", "r²SCAN+rVV10": -1.08, "HSE06-D3(BJ)": -1.13, "rev-vdW-DF2": -1.0, "RPBE": 0.32}, {"member": "hydroxylated wurtzite ZnO(0001), with 5.6 bridging OH per nm²", "r²SCAN+rVV10": -2.08, "HSE06-D3(BJ)": -1.99, "rev-vdW-DF2": -1.62, "RPBE": 0.4}, {"member": "hydroxylated β-Ga₂O₃(010), with 5.8 terminal OH and 5.8 bridging OH per nm²", "note": "Its own record lists a doubt. Its largest rise ends at a product far above its lowest.", "r²SCAN+rVV10": -1.23, "HSE06-D3(BJ)": -1.25, "rev-vdW-DF2": -1.11, "RPBE": 0.21}], "agreement": {"margin": 0.03, "all methods but RPBE": {"on_each_member's_sign": {"agree": 4, "disagree": 0}, "on_each_pair's_order": {"agree": 6, "disagree": 0}}, "all methods": {"on_each_member's_sign": {"agree": 0, "disagree": 4}, "on_each_pair's_order": {"agree": 2, "disagree": 4}}, "HSE06-D3(BJ) against r²SCAN+rVV10": {"on_each_member's_sign": {"agree": 4, "disagree": 0}, "on_each_pair's_order": {"agree": 6, "disagree": 0}, "mean_difference": 0.03, "mean_absolute_difference_as_percent_of_the_mean_size": 4.2, "mean_absolute_difference_in_changes_between_members_as_percent_of_their_mean_size": 15.9}, "rev-vdW-DF2 against r²SCAN+rVV10": {"on_each_member's_sign": {"agree": 4, "disagree": 0}, "on_each_pair's_order": {"agree": 6, "disagree": 0}, "mean_difference": 0.295, "mean_absolute_difference_as_percent_of_the_mean_size": 19.2, "mean_absolute_difference_in_changes_between_members_as_percent_of_their_mean_size": 47.2}, "RPBE against r²SCAN+rVV10": {"on_each_member's_sign": {"agree": 0, "disagree": 4}, "on_each_pair's_order": {"agree": 2, "disagree": 4}, "mean_difference": 2.09, "mean_absolute_difference_as_percent_of_the_mean_size": 136.3, "mean_absolute_difference_in_changes_between_members_as_percent_of_their_mean_size": 170.2}}}, {"quantity": "the reaction energy, in eV", "methods_and_checks": ["Plane-wave PAW DFT on slabs in the DFT code, with no zero-point terms. A learned potential proposed the structures, r²SCAN+rVV10 converged them, and any other method is a single point on those. This sort of step missed our check against measurements. Against 4 measured apparent activation energies, of silanes with silica's OH and of water with Al–CH₃, with zero-point terms added, r²SCAN+rVV10 was off by 0.27 eV on average (31% of their mean size), and too low in 2. On the same structures the error was 0.26 eV (30%) in HSE06-D3(BJ), 0.28 eV (33%) in rev-vdW-DF2, 0.48 eV (56%) in RPBE. Of 5 differences over 0.3 eV between those cases, r²SCAN+rVV10 had the right sign in 3, and was off by 0.45 eV (55%) on average. One reference was measured in supercritical CO₂, and one is our slope through two measured rates. No barrier of a metal precursor, or on a nitride, was checked. As a rough test of energies, one molecule's ligand exchanges in r²SCAN+rVV10 released this share of a whole cycle's measured heat, which includes the film's condensation: 72% for Al₂O₃. RPBE has no dispersion term, so can put a state that dispersion binds, as it does a large adsorbed molecule, far too high. The methods' agreement is therefore also counted without it."], "members": [{"member": "hydroxylated bixbyite In₂O₃(111), with 3.4 bridging OH per nm²", "note": "Its own record lists a doubt. Its largest rise ends at a product far above its lowest.", "r²SCAN+rVV10": -1.83, "HSE06-D3(BJ)": -1.85, "rev-vdW-DF2": -1.54, "RPBE": -0.28}, {"member": "hydroxylated rutile SnO₂(110), with 4.7 terminal OH and 4.7 bridging OH per nm²", "note": "In RPBE another of its products lies lower.", "r²SCAN+rVV10": -1.31, "HSE06-D3(BJ)": -1.29, "rev-vdW-DF2": -1.09, "RPBE": 0.03}, {"member": "hydroxylated wurtzite ZnO(0001), with 5.6 bridging OH per nm²", "r²SCAN+rVV10": -2.02, "HSE06-D3(BJ)": -1.97, "rev-vdW-DF2": -1.63, "RPBE": -0.23}, {"member": "hydroxylated β-Ga₂O₃(010), with 5.8 terminal OH and 5.8 bridging OH per nm²", "note": "Its value was withheld."}], "agreement": {"margin": 0.03, "all methods but RPBE": {"on_each_member's_sign": {"agree": 3, "disagree": 0}, "on_each_pair's_order": {"agree": 3, "disagree": 0}}, "all methods": {"on_each_member's_sign": {"agree": 2, "disagree": 0, "too_close_to_tell": 1}, "on_each_pair's_order": {"agree": 2, "disagree": 1}}, "HSE06-D3(BJ) against r²SCAN+rVV10": {"on_each_member's_sign": {"agree": 3, "disagree": 0}, "on_each_pair's_order": {"agree": 3, "disagree": 0}, "mean_difference": 0.0167, "mean_absolute_difference_as_percent_of_the_mean_size": 1.7, "mean_absolute_difference_in_changes_between_members_as_percent_of_their_mean_size": 9.9}, "rev-vdW-DF2 against r²SCAN+rVV10": {"on_each_member's_sign": {"agree": 3, "disagree": 0}, "on_each_pair's_order": {"agree": 3, "disagree": 0}, "mean_difference": 0.3, "mean_absolute_difference_as_percent_of_the_mean_size": 17.4, "mean_absolute_difference_in_changes_between_members_as_percent_of_their_mean_size": 23.9}, "RPBE against r²SCAN+rVV10": {"on_each_member's_sign": {"agree": 2, "disagree": 0, "too_close_to_tell": 1}, "on_each_pair's_order": {"agree": 2, "disagree": 1}, "mean_difference": 1.56, "mean_absolute_difference_as_percent_of_the_mean_size": 90.7, "mean_absolute_difference_in_changes_between_members_as_percent_of_their_mean_size": 63.4}}}]}